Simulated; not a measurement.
{"series": "Core levels of the products of the adsorption of compounds of S on hydroxylated monoclinic HfO₂(-111), with 2.3 terminal OH and 2.3 bridging OH per nm²", "what_changes": "the ligands", "about": "These values are gathered from the members' own records, and the series may have further members that aren't given here. A pair of members is compared in the methods that have both. The methods disagree on it if two put it in opposite orders, each by more than any stated margin, and it's otherwise too close to tell if one is within that margin. Signs are counted likewise. A percentage is null where the mean size is within the margin. Agreement between methods doesn't show that they're right.", "quantities": [{"quantity": "shift of the named atom's line from the free molecule's, in eV", "methods_and_checks": ["Plane-wave PAW DFT in VASP 6.6.1, as the difference of total energies with and without a core hole, corrected on a surface for the hole's periodic images. Each functional takes the same structure, which r²SCAN+rVV10 in our DFT code relaxed, mostly from a learned potential's proposal. Each element's binding energies are tied to one measured line, so the functionals' agreement on their size shows little, and it's their changes between members that test them. The runs have a frozen core, and on our test molecules r²SCAN's 2p shifts of Al, Si, P and S were on average 6 to 7% larger than all-electron PySCF's, by up to 0.6 eV, and some metals' were off by as large a share or more. A small shift whose initial- and final-state parts nearly cancel can be off by a larger one. A member with unlike atoms of an element gives the sort that its note names. Unless the quantity names an element, that atom can be of another element from one member to the next, as the one that binds comes first. Outside metals each face has its own zero, its vacuum level, so a change of binding energy between faces includes that of their potentials, and spectra wouldn't show it as it stands. Members can differ in their site and coverage, and their own records have the known errors."], "members": [{"member": "SOCl2", "note": "2p3/2 of Cl, bonded to Hf of the surface; counted from free SOCl2's Cl bonded to S; its sort is unchecked against measurements", "r²SCAN": -3.23, "HSE06": -3.25, "PBEsol": -3.17}, {"member": "SF4", "note": "2p3/2 of S in F3S, bonded to 3 F, and to O of the surface; counted from free SF4's S bonded to 4 F; its own record has a doubt; its sort is unchecked against measurements. Its energy was slow to settle, probably as electrons drifted into a level that the hole pulls down, so every functional's value may include some or all of that transfer.", "r²SCAN": -3.13, "HSE06": -3.03, "PBEsol": -3.14}], "agreement": {"margin": 0.1, "all methods": {"on_each_member's_sign": {"agree": 2, "disagree": 0}, "on_each_pair's_order": {"agree": 0, "disagree": 0, "too_close_to_tell": 1}}, "HSE06 against r²SCAN": {"on_each_member's_sign": {"agree": 2, "disagree": 0}, "on_each_pair's_order": {"agree": 0, "disagree": 0, "too_close_to_tell": 1}, "mean_difference": 0.04, "mean_absolute_difference_as_percent_of_the_mean_size": 1.9, "mean_absolute_difference_in_changes_between_members_as_percent_of_their_mean_size": 120.0}, "PBEsol against r²SCAN": {"on_each_member's_sign": {"agree": 2, "disagree": 0}, "on_each_pair's_order": {"agree": 0, "disagree": 0, "too_close_to_tell": 1}, "mean_difference": 0.025, "mean_absolute_difference_as_percent_of_the_mean_size": 1.1, "mean_absolute_difference_in_changes_between_members_as_percent_of_their_mean_size": 70.0}}}, {"quantity": "S 2p3/2 binding energy from the clean face's vacuum level, in eV", "methods_and_checks": ["Plane-wave PAW DFT in VASP 6.6.1, as the difference of total energies with and without a core hole, corrected on a surface for the hole's periodic images. Each functional takes the same structure, which r²SCAN+rVV10 in our DFT code relaxed, mostly from a learned potential's proposal. Each element's binding energies are tied to one measured line, so the functionals' agreement on their size shows little, and it's their changes between members that test them. The runs have a frozen core, and on our test molecules r²SCAN's 2p shifts of Al, Si, P and S were on average 6 to 7% larger than all-electron PySCF's, by up to 0.6 eV, and some metals' were off by as large a share or more. A small shift whose initial- and final-state parts nearly cancel can be off by a larger one. A member with unlike atoms of an element gives the sort that its note names. Unless the quantity names an element, that atom can be of another element from one member to the next, as the one that binds comes first. Outside metals each face has its own zero, its vacuum level, so a change of binding energy between faces includes that of their potentials, and spectra wouldn't show it as it stands. Members can differ in their site and coverage, and their own records have the known errors."], "members": [{"member": "SOCl2", "note": "2p3/2 of S in ClOS, bonded to O and Cl, and to O of the surface; its own record has a doubt; its sort is unchecked against measurements. Its energy was slow to settle, probably as electrons drifted into a level that the hole pulls down, so every functional's value may include some or all of that transfer.", "r²SCAN": 172.58, "HSE06": 173.01, "PBEsol": 172.27}, {"member": "SF4", "note": "2p3/2 of S in F3S, bonded to 3 F, and to O of the surface; its own record has a doubt; its sort is unchecked against measurements. Its energy was slow to settle, probably as electrons drifted into a level that the hole pulls down, so every functional's value may include some or all of that transfer.", "r²SCAN": 174.27, "HSE06": 174.72, "PBEsol": 173.91}], "agreement": {"margin": 0.1, "all methods": {"on_each_member's_sign": {"agree": 2, "disagree": 0}, "on_each_pair's_order": {"agree": 1, "disagree": 0}}, "HSE06 against r²SCAN": {"on_each_member's_sign": {"agree": 2, "disagree": 0}, "on_each_pair's_order": {"agree": 1, "disagree": 0}, "mean_difference": 0.44, "mean_absolute_difference_as_percent_of_the_mean_size": 0.3, "mean_absolute_difference_in_changes_between_members_as_percent_of_their_mean_size": 1.2}, "PBEsol against r²SCAN": {"on_each_member's_sign": {"agree": 2, "disagree": 0}, "on_each_pair's_order": {"agree": 1, "disagree": 0}, "mean_difference": -0.335, "mean_absolute_difference_as_percent_of_the_mean_size": 0.2, "mean_absolute_difference_in_changes_between_members_as_percent_of_their_mean_size": 3.0}}}, {"quantity": "shift from the substrate's own line, of a surface atom that the species has changed, in eV", "methods_and_checks": ["Plane-wave PAW DFT in VASP 6.6.1, as the difference of total energies with and without a core hole, corrected on a surface for the hole's periodic images. Each functional takes the same structure, which r²SCAN+rVV10 in our DFT code relaxed, mostly from a learned potential's proposal. Each element's binding energies are tied to one measured line, so the functionals' agreement on their size shows little, and it's their changes between members that test them. The runs have a frozen core, and on our test molecules r²SCAN's 2p shifts of Al, Si, P and S were on average 6 to 7% larger than all-electron PySCF's, by up to 0.6 eV, and some metals' were off by as large a share or more. A small shift whose initial- and final-state parts nearly cancel can be off by a larger one. A member with unlike atoms of an element gives the sort that its note names. Unless the quantity names an element, that atom can be of another element from one member to the next, as the one that binds comes first. Outside metals each face has its own zero, its vacuum level, so a change of binding energy between faces includes that of their potentials, and spectra wouldn't show it as it stands. Members can differ in their site and coverage, and their own records have the known errors."], "members": [{"member": "SOCl2", "note": "4f7/2 of surface Hf bonded to 6 O, and to O of the species; its sort is unchecked against measurements", "r²SCAN": 0.15, "HSE06": 0.17, "PBEsol": 0.15}, {"member": "SF4", "note": "4f7/2 of surface Hf bonded to 6 O, and to F of the species; its sort is unchecked against measurements", "r²SCAN": 0.05, "HSE06": 0.06, "PBEsol": 0.05}], "agreement": {"margin": 0.1, "all methods": {"on_each_member's_sign": {"agree": 1, "disagree": 0, "too_close_to_tell": 1}, "on_each_pair's_order": {"agree": 0, "disagree": 0, "too_close_to_tell": 1}}, "HSE06 against r²SCAN": {"on_each_member's_sign": {"agree": 1, "disagree": 0, "too_close_to_tell": 1}, "on_each_pair's_order": {"agree": 0, "disagree": 0, "too_close_to_tell": 1}, "mean_difference": 0.015, "mean_absolute_difference_as_percent_of_the_mean_size": null, "mean_absolute_difference_in_changes_between_members_as_percent_of_their_mean_size": null}, "PBEsol against r²SCAN": {"on_each_member's_sign": {"agree": 1, "disagree": 0, "too_close_to_tell": 1}, "on_each_pair's_order": {"agree": 0, "disagree": 0, "too_close_to_tell": 1}, "mean_difference": 0.0, "mean_absolute_difference_as_percent_of_the_mean_size": null, "mean_absolute_difference_in_changes_between_members_as_percent_of_their_mean_size": null}}}]}